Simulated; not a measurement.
{"material": "ZnO/Mg₀.₂₅Cd₀.₀₆₂₅Zn₀.₆₈₇₅O on ZnO(0001)", "family": "junctions of wurtzite nitrides and oxides", "design": {"substrate": "ZnO", "face": "0001", "first": "ZnO", "second": "Mg0.25Cd0.0625Zn0.6875O"}, "junction": "ZnO/Mg₀.₂₅Cd₀.₀₆₂₅Zn₀.₆₈₇₅O on ZnO(0001)", "substrate": "ZnO", "face": "0001", "method": "VASP. Each layer is strained to the substrate's lattice and relaxed in r²SCAN+rVV10. Its band edges are HSE06's, plus the shift that spin–orbit coupling gives the valence edge in r²SCAN. A superlattice of the two, relaxed in r²SCAN, lines them up. An alloy's conduction edge is the centre of its lowest unfolded valley.", "check_against_measurements": {"summary": "Against ten measured wurtzite junctions, all with GaN or ZnO as one side, changes in the barrier for holes were worse than predicting none. That comes from ScAlN on GaN, which missed a second-hand value (Jin et al., 2020, as quoted by Lonergan et al., 2026) by 0.79 eV. Our DFT code gives the same barrier within 0.01, and the cause is unchecked. Scandium was left out of these rules after that was seen. The other nine missed by 0.07 on average, where their measured barriers average only 0.11 and none is over 0.25, so they miss the bar too. Of four barriers for electrons, two came out at about half the measured value, and one at over twice it. Larger barriers are unchecked, and the gaps weren't scored.", "properties": {"barrier for electrons": {"bar": "missed, with only four measured junctions against the six needed, which were 0.18 eV off on barriers that average 0.33", "least_change_taken_as_resolved": "0.35 eV"}, "barrier for holes": {"bar": "missed, with an error in a change of 0.25 eV, or 0.09 without one junction with scandium, where predicting no change has 0.17 and the bar is half of that", "least_change_taken_as_resolved": "0.35 eV"}}, "failed": {"barrier for holes, counting one junction with scandium, which was then left out of the family": "an error in a change of 0.25 eV, against a bar of 0.09 and 0.17 for predicting no change"}}, "limits": "The atoms are at rest and the interfaces abrupt. Each layer is taken as coherent and uniform, whether or not it could be grown so. This method's gaps are mostly too small, by up to about 0.3 eV in cubic III–V compounds, 0.5 in cubic II–VI ones and 0.9 in ZnO, so it can close a narrow gap that is really open. On this polar face the layers' polarisation gives them fields. The barriers are the steps at the interfaces, without those. An alloy's small cell can split its top valence bands without any strain, which lifts its valence edge. The small cell also mixes the valleys, so the conduction edge can lie 0.3 eV above the cell's lowest level, and is then uncertain by about 0.1. The line-up is the mean over two cuts of the alloy's cell, of which the first is shown.", "definition": "A barrier is the step in energy that a carrier meets in passing from the first layer into the second, as the mean of the superlattice's two interfaces. For electrons it is the second layer's conduction edge less the first's, and for holes the first layer's valence edge less the second's.", "barriers_eV": {"HSE06": {"electrons": 0.166, "holes": 0.227}, "HSE06 with spin–orbit coupling": {"electrons": 0.166, "holes": 0.235}}, "alignment_as_calculated": "of type I, with both carriers in the first layer, though its smaller barrier is near enough to zero for the method's error to change the type", "fields_along_0001_in_the_superlattices_layers_MV_per_cm": [0.1, -0.9], "first_layer": {"material": "ZnO", "cell": "four atoms", "unstrained_a_by_Vegards_law_A": 3.228, "mean_strain_in_plane_percent": 0.0, "strain_along_growth_axis_percent": -0.02, "mean_tensile_stress_in_plane_GPa": -0.1, "mean_bond_lengths_A": {"Zn–O": 1.97}, "band_gap_eV": {"HSE06": 2.491, "HSE06 with spin–orbit coupling": 2.472}, "HSE06_valleys_above_conduction_edge_eV": {"Γ": [-0.0], "U": [4.82, 4.82, 4.82], "M": [5.35, 5.35, 5.35], "K": [6.86]}, "r2SCAN_splitting_of_top_two_valence_bands_eV": 0.036, "structure_before_relaxing": {"cell_A": [[3.228, 0.0, 0.0], [-1.614, 2.796, 0.0], [0.0, 0.0, 5.214]], "symbols": ["Zn", "O", "Zn", "O"], "positions_A": [[0.0, 1.864, 1.304], [0.0, 1.864, 3.259], [1.614, 0.932, 3.91], [1.614, 0.932, 0.652]]}, "structure_after_relaxing": {"cell_A": [[3.228, 0.0, 0.0], [-1.614, 2.796, 0.0], [0.0, 0.0, 5.213]], "symbols": ["Zn", "O", "Zn", "O"], "positions_A": [[0.0, 1.864, 1.293], [-0.0, 1.864, 3.268], [1.614, 0.932, 3.899], [1.614, 0.932, 0.662]]}}, "second_layer": {"material": "Mg0.25Cd0.0625Zn0.6875O", "cell": "one special quasirandom structure of 32 atoms", "unstrained_a_by_Vegards_law_A": 3.253, "mean_strain_in_plane_percent": -0.77, "strain_along_growth_axis_percent": 0.45, "mean_tensile_stress_in_plane_GPa": -2.1, "mean_bond_lengths_A": {"Cd–O": 2.15, "Mg–O": 1.956, "Zn–O": 1.971}, "band_gap_eV": {"HSE06": 2.885, "HSE06 with spin–orbit coupling": 2.873}, "HSE06_valleys_above_conduction_edge_eV": {"Γ": [0.0], "U": [4.55, 4.49, 4.55], "M": [5.14, 5.06, 5.15], "K": [6.06]}, "r2SCAN_splitting_of_top_two_valence_bands_by_strain_and_the_cells_low_symmetry_eV": 0.033, "structure_before_relaxing": {"cell_A": [[6.456, 0.0, 0.0], [-3.228, 5.591, 0.0], [0.0, 0.0, 10.547]], "symbols": ["Mg", "O", "Zn", "O", "Zn", "O", "Cd", "O", "Zn", "O", "Zn", "O", "Mg", "O", "Zn", "O", "Zn", "O", "Zn", "O", "Zn", "O", "Mg", "O", "Zn", "O", "Zn", "O", "Mg", "O", "Zn", "O"], "positions_A": [[0.0, 1.864, 1.318], [0.0, 1.864, 3.296], [1.614, 0.932, 3.955], [1.614, 0.932, 0.659], [0.0, 1.864, 6.592], [0.0, 1.864, 8.569], [1.614, 0.932, 9.228], [1.614, 0.932, 5.933], [-1.614, 4.659, 1.318], [-1.614, 4.659, 3.296], [0.0, 3.727, 3.955], [0.0, 3.727, 0.659], [-1.614, 4.659, 6.592], [-1.614, 4.659, 8.569], [0.0, 3.727, 9.228], [0.0, 3.727, 5.933], [3.228, 1.864, 1.318], [3.228, 1.864, 3.296], [4.842, 0.932, 3.955], [4.842, 0.932, 0.659], [3.228, 1.864, 6.592], [3.228, 1.864, 8.569], [4.842, 0.932, 9.228], [4.842, 0.932, 5.933], [1.614, 4.659, 1.318], [1.614, 4.659, 3.296], [3.228, 3.727, 3.955], [3.228, 3.727, 0.659], [1.614, 4.659, 6.592], [1.614, 4.659, 8.569], [3.228, 3.727, 9.228], [3.228, 3.727, 5.933]]}, "structure_after_relaxing": {"cell_A": [[6.456, 0.0, 0.0], [-3.228, 5.591, 0.0], [0.0, 0.0, 10.545]], "symbols": ["Mg", "O", "Zn", "O", "Zn", "O", "Cd", "O", "Zn", "O", "Zn", "O", "Mg", "O", "Zn", "O", "Zn", "O", "Zn", "O", "Zn", "O", "Mg", "O", "Zn", "O", "Zn", "O", "Mg", "O", "Zn", "O"], "positions_A": [[-0.027, 1.882, 1.369], [-0.018, 1.873, 3.324], [1.604, 0.943, 3.948], [1.605, 0.937, 0.901], [-0.007, 1.881, 6.542], [-0.109, 1.918, 8.504], [1.624, 0.921, 9.277], [1.61, 0.918, 5.937], [-1.607, 4.629, 1.367], [-1.613, 4.649, 3.343], [0.017, 3.729, 3.968], [-0.004, 3.717, 0.66], [-1.616, 4.631, 6.522], [-1.613, 4.524, 8.469], [0.006, 3.729, 9.214], [0.018, 3.745, 5.928], [3.263, 1.871, 1.356], [3.237, 1.866, 3.33], [4.843, 0.922, 3.975], [4.857, 0.95, 0.64], [3.232, 1.882, 6.522], [3.344, 1.919, 8.486], [4.84, 0.934, 9.209], [4.843, 0.902, 5.936], [1.606, 4.676, 1.289], [1.61, 4.665, 3.269], [3.208, 3.731, 3.949], [3.232, 3.727, 0.656], [1.615, 4.646, 6.591], [1.615, 4.672, 8.57], [3.224, 3.723, 9.208], [3.209, 3.747, 5.915]]}}, "superlattice_before_relaxing": {"cell_A": [[6.456, 0.0, 0.0], [-3.228, 5.591, 0.0], [0.0, 0.0, 31.456]], "symbols": ["Zn", "O", "Zn", "O", "Zn", "O", "Zn", "O", "Zn", "O", "Zn", "O", "Zn", "O", "Zn", "O", "Zn", "O", "Zn", "O", "Zn", "O", "Zn", "O", "Zn", "O", "Zn", "O", "Zn", "O", "Zn", "O", "Zn", "O", "Zn", "O", "Zn", "O", "Zn", "O", "Zn", "O", "Zn", "O", "Zn", "O", "Zn", "O", "Mg", "O", "Zn", "O", "Zn", "O", "Cd", "O", "Zn", "O", "Zn", "O", "Mg", "O", "Zn", "O", "Zn", "O", "Zn", "O", "Zn", "O", "Mg", "O", "Zn", "O", "Zn", "O", "Mg", "O", "Zn", "O", "Mg", "O", "Zn", "O", "Zn", "O", "Zn", "O", "Zn", "O", "Zn", "O", "Zn", "O", "Zn", "O"], "positions_A": [[0.0, 1.864, 1.293], [-0.0, 1.864, 3.268], [1.614, 0.932, 3.899], [1.614, 0.932, 0.662], [0.0, 1.864, 6.506], [-0.0, 1.864, 8.481], [1.614, 0.932, 9.112], [1.614, 0.932, 5.875], [0.0, 1.864, 11.719], [-0.0, 1.864, 13.694], [1.614, 0.932, 14.325], [1.614, 0.932, 11.088], [-1.614, 4.659, 1.293], [-1.614, 4.659, 3.268], [-0.0, 3.727, 3.899], [0.0, 3.727, 0.662], [-1.614, 4.659, 6.506], [-1.614, 4.659, 8.481], [-0.0, 3.727, 9.112], [0.0, 3.727, 5.875], [-1.614, 4.659, 11.719], [-1.614, 4.659, 13.694], [-0.0, 3.727, 14.325], [0.0, 3.727, 11.088], [3.228, 1.864, 1.293], [3.228, 1.864, 3.268], [4.842, 0.932, 3.899], [4.842, 0.932, 0.662], [3.228, 1.864, 6.506], [3.228, 1.864, 8.481], [4.842, 0.932, 9.112], [4.842, 0.932, 5.875], [3.228, 1.864, 11.719], [3.228, 1.864, 13.694], [4.842, 0.932, 14.325], [4.842, 0.932, 11.088], [1.614, 4.659, 1.293], [1.614, 4.659, 3.268], [3.228, 3.727, 3.899], [3.228, 3.727, 0.662], [1.614, 4.659, 6.506], [1.614, 4.659, 8.481], [3.228, 3.727, 9.112], [3.228, 3.727, 5.875], [1.614, 4.659, 11.719], [1.614, 4.659, 13.694], [3.228, 3.727, 14.325], [3.228, 3.727, 11.088], [-0.027, 1.882, 17.008], [-0.018, 1.873, 18.963], [1.604, 0.943, 19.587], [1.605, 0.937, 16.54], [-0.007, 1.881, 22.18], [-0.109, 1.918, 24.143], [1.624, 0.921, 24.916], [1.61, 0.918, 21.576], [-1.607, 4.629, 17.006], [-1.613, 4.649, 18.982], [0.017, 3.729, 19.607], [-0.004, 3.717, 16.299], [-1.616, 4.631, 22.161], [-1.613, 4.524, 24.108], [0.006, 3.729, 24.853], [0.018, 3.745, 21.567], [3.263, 1.871, 16.995], [3.237, 1.866, 18.969], [4.843, 0.922, 19.614], [4.857, 0.95, 16.279], [3.232, 1.882, 22.161], [3.344, 1.919, 24.125], [4.84, 0.934, 24.848], [4.843, 0.902, 21.575], [1.606, 4.676, 16.928], [1.61, 4.665, 18.908], [3.208, 3.731, 19.588], [3.232, 3.727, 16.295], [1.615, 4.646, 22.23], [1.615, 4.672, 24.209], [3.224, 3.723, 24.847], [3.209, 3.747, 21.554], [-0.027, 1.882, 27.553], [-0.018, 1.873, 29.508], [1.604, 0.943, 30.132], [1.605, 0.937, 27.085], [-1.607, 4.629, 27.551], [-1.613, 4.649, 29.527], [0.017, 3.729, 30.152], [-0.004, 3.717, 26.844], [3.263, 1.871, 27.54], [3.237, 1.866, 29.514], [4.843, 0.922, 30.158], [4.857, 0.95, 26.824], [1.606, 4.676, 27.472], [1.61, 4.665, 29.453], [3.208, 3.731, 30.133], [3.232, 3.727, 26.84]]}, "superlattice_after_relaxing": {"cell_A": [[6.456, 0.0, 0.0], [-3.228, 5.591, 0.0], [0.0, 0.0, 31.456]], "symbols": ["Zn", "O", "Zn", "O", "Zn", "O", "Zn", "O", "Zn", "O", "Zn", "O", "Zn", "O", "Zn", "O", "Zn", "O", "Zn", "O", "Zn", "O", "Zn", "O", "Zn", "O", "Zn", "O", "Zn", "O", "Zn", "O", "Zn", "O", "Zn", "O", "Zn", "O", "Zn", "O", "Zn", "O", "Zn", "O", "Zn", "O", "Zn", "O", "Mg", "O", "Zn", "O", "Zn", "O", "Cd", "O", "Zn", "O", "Zn", "O", "Mg", "O", "Zn", "O", "Zn", "O", "Zn", "O", "Zn", "O", "Mg", "O", "Zn", "O", "Zn", "O", "Mg", "O", "Zn", "O", "Mg", "O", "Zn", "O", "Zn", "O", "Zn", "O", "Zn", "O", "Zn", "O", "Zn", "O", "Zn", "O"], "positions_A": [[0.003, 1.885, 1.284], [0.007, 1.873, 3.262], [1.621, 0.941, 3.905], [1.61, 0.954, 0.629], [0.017, 1.856, 6.518], [0.016, 1.849, 8.495], [1.629, 0.917, 9.137], [1.63, 0.925, 5.88], [0.012, 1.843, 11.759], [0.003, 1.844, 13.736], [1.622, 0.909, 14.367], [1.624, 0.913, 11.114], [-1.619, 4.687, 1.282], [-1.609, 4.67, 3.26], [0.004, 3.736, 3.904], [0.002, 3.754, 0.659], [-1.597, 4.652, 6.52], [-1.597, 4.645, 8.497], [0.017, 3.712, 9.136], [0.015, 3.72, 5.88], [-1.602, 4.638, 11.746], [-1.611, 4.64, 13.722], [0.001, 3.713, 14.366], [0.012, 3.705, 11.113], [3.219, 1.885, 1.282], [3.232, 1.873, 3.26], [4.848, 0.945, 3.904], [4.839, 0.952, 0.66], [3.245, 1.855, 6.52], [3.244, 1.848, 8.497], [4.859, 0.917, 9.137], [4.858, 0.926, 5.88], [3.24, 1.843, 11.747], [3.23, 1.845, 13.723], [4.838, 0.909, 14.365], [4.856, 0.912, 11.113], [1.614, 4.683, 1.302], [1.621, 4.669, 3.275], [3.237, 3.735, 3.905], [3.221, 3.752, 0.651], [1.631, 4.652, 6.516], [1.63, 4.645, 8.494], [3.244, 3.713, 9.134], [3.245, 3.72, 5.881], [1.626, 4.638, 11.749], [1.618, 4.638, 13.725], [3.233, 3.707, 14.366], [3.239, 3.707, 11.11], [-0.006, 1.848, 16.964], [-0.01, 1.853, 18.925], [1.596, 0.935, 19.6], [1.598, 0.922, 16.341], [-0.024, 1.881, 22.172], [-0.124, 1.932, 24.136], [1.61, 0.934, 24.901], [1.602, 0.919, 21.582], [-1.61, 4.652, 16.977], [-1.622, 4.656, 18.959], [-0.003, 3.709, 19.582], [-0.009, 3.699, 16.341], [-1.624, 4.631, 22.147], [-1.622, 4.538, 24.093], [-0.001, 3.747, 24.836], [0.002, 3.742, 21.549], [3.221, 1.839, 16.965], [3.216, 1.851, 18.945], [4.837, 0.926, 19.586], [4.846, 0.925, 16.339], [3.229, 1.883, 22.159], [3.334, 1.933, 24.124], [4.829, 0.949, 24.833], [4.833, 0.903, 21.556], [1.599, 4.649, 16.96], [1.602, 4.654, 18.936], [3.211, 3.717, 19.574], [3.226, 3.714, 16.342], [1.604, 4.644, 22.198], [1.603, 4.693, 24.18], [3.209, 3.744, 24.827], [3.205, 3.746, 21.545], [-0.037, 1.9, 27.539], [-0.026, 1.899, 29.493], [1.6, 0.959, 30.098], [1.593, 0.957, 27.073], [-1.615, 4.643, 27.525], [-1.622, 4.668, 29.502], [0.001, 3.756, 30.145], [-0.007, 3.732, 26.831], [3.256, 1.888, 27.523], [3.234, 1.893, 29.499], [4.836, 0.949, 30.146], [4.852, 0.964, 26.81], [1.601, 4.691, 27.468], [1.604, 4.686, 29.457], [3.209, 3.756, 30.132], [3.221, 3.744, 26.823]]}, "run_times": ["r²SCAN+rVV10 relaxation of a strained layer in VASP, 2 runs (4 to 32 atoms): 170 to 2,884 s each on 16 vCPUs (Intel Xeon).", "r²SCAN and HSE06 levels of a strained layer in VASP, 2 runs (4 to 32 atoms): 267 to 3,745 s each on 16 vCPUs (Intel Xeon).", "r²SCAN levels of a strained layer, without and with spin–orbit coupling, in VASP, 2 runs (4 to 32 atoms): 101 to 795 s each on 16 vCPUs (AMD EPYC, Intel Xeon).", "r²SCAN relaxation of the superlattice in VASP, 2 runs (96 atoms): 2,313 to 4,495 s each on 60 vCPUs (AMD EPYC)."]}